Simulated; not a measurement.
{"formula": "RbTlMn2Br6", "space_group": "C2/c", "property": "electric field gradients and quadrupole couplings", "method": {"name": "r²SCAN+U+rVV10 (U = 1.7 eV on Mn)", "program": "dft", "known_error": "In our tests on 74 crystals, none a known magnet or with a U, 83 quadrupole couplings lay typically 10% from the measured ones, but small ones can be far off, and in four salts with nearly degenerate d orbitals Fe's Mössbauer splittings were mostly 1.6 to 3 times too large."}, "notes": ["The gradients are for atoms at rest. Vzz is the tensor's principal value of largest size. A coupling is the size of eQVzz/h, for the isotope's tabulated quadrupole moment Q (Stone, IAEA, INDC(NDS)-0833, 2021). A site's number counts its element's sites in the structure's order.", "Spin–orbit coupling is left out, which can move the gradients at and beside Tl. In our tests it moved some heavy elements' by next to nothing, and Bi's in Bi₂Se₃ by over half.", "We haven't compared a gradient at Tl with measurement, so the known error doesn't cover it.", "The gradients are those of the magnetic state, whose order, uneven filling of the orbitals or slight distortion can give a site a gradient or an asymmetry that the structure's symmetry forbids. Where it makes a site's atoms differ, the largest is given. An NQR line leaves out the hyperfine field of that order, which would split it.", "The remaining notes are on the crystal's structure and ground state.", "In our tests on five chlorides and bromides, the gap in r²SCAN with a U was up to 1.5 eV too narrow.", "With spin–orbit coupling a gap in r²SCAN+U+rVV10 is usually too narrow, so it needn't be nearer the real one than the gap without.", "r²SCAN+U+rVV10 can choose the wrong magnetic order, or give one to a crystal that really has none."], "caution": "Some of these results are doubtful; see the notes after them.", "values": {"sites": {"Rb": {"Vzz_1e21_V_per_m2": 3.09, "asymmetry": 0.13, "isotope": "87Rb", "quadrupole_coupling_size_MHz": 9.98, "highest_NQR_line_MHz": 5.0}, "Tl": {"Vzz_1e21_V_per_m2": -7.92, "asymmetry": 0.69}, "Mn": {"Vzz_1e21_V_per_m2": 3.18, "asymmetry": 0.7, "isotope": "55Mn", "quadrupole_coupling_size_MHz": 25.3, "highest_NQR_line_MHz": 7.04}, "Br1": {"Vzz_1e21_V_per_m2": 15.4, "asymmetry": 0.53, "Vzz_axis": "towards a neighbouring Mn", "isotope": "79Br", "quadrupole_coupling_size_MHz": 115, "highest_NQR_line_MHz": 60.3}, "Br2": {"Vzz_1e21_V_per_m2": -14.6, "asymmetry": 0.96, "Vzz_axis": "at 87° to its shortest bond (to Mn)", "isotope": "79Br", "quadrupole_coupling_size_MHz": 109, "highest_NQR_line_MHz": 62.5}, "Br3": {"Vzz_1e21_V_per_m2": 14.2, "asymmetry": 0.29, "Vzz_axis": "towards a neighbouring Mn", "isotope": "79Br", "quadrupole_coupling_size_MHz": 106, "highest_NQR_line_MHz": 53.8}}}, "structure": {"cell": {"a": 15.155, "b": 12.16, "c": 7.8, "beta": 108.52}, "sites": [["Rb", "4e", 0, 0.1913, 0.25], ["Tl", "4e", 0, 0.6391, 0.25], ["Mn", "8f", 0.2192, 0.0837, 0.7428], ["Br", "8f", 0.1094, 0.4249, 0.1632], ["Br", "8f", 0.1319, 0.0427, -0.0259], ["Br", "8f", 0.1743, 0.2739, 0.643]], "relaxed_in": "r²SCAN+U+rVV10 (U = 1.7 eV on Mn)", "starting_structure": "a calculated one from the Alexandria database"}, "ground_state": {"method": "r²SCAN+U+rVV10", "program": "dft", "energy_above_hull_meV_per_atom": 87, "magnetic_order": "antiferromagnetic"}, "notes_on_the_results": {"notes": ["By Löwdin's projections, Br1's p orbital along the axis of Vzz holds 1.77 electrons, and the two across it 1.88 each on average; Br2's p orbital along the axis of Vzz holds 1.95 electrons, and the two across it 1.85 each on average; Br3's p orbital along the axis of Vzz holds 1.79 electrons, and the two across it 1.90 each on average. These counts move charge from anions to cations, so they compare only between sites with like neighbours, and to about 0.03 electron. In our tests an imbalance of under 0.2 electron followed the gradient poorly.", "Where the asymmetry is near 1, Vzz's sign and axis say little.", "The remaining notes are on the crystal's structure and ground state.", "The crystal's relaxation moved far from the starting structure."]}, "run_times": {"this_property": ["r²SCAN+U+rVV10 single point with electric field gradients (20 atoms, 60 k-points, spin-polarised): 1.9 min on 16 vCPUs (Intel Xeon).", "r²SCAN+U+rVV10 single point (20 atoms, 60 k-points, spin-polarised): 2.1 min on 16 vCPUs (Intel Xeon).", "Together these used 65 vCPU-minutes."]}}